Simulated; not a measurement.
{"material": "amorphous Ge₁₀P₅Se₇₈Te₇", "family": "infrared chalcogenide glasses", "design": {"base": "Se", "second": "Ge", "second_percent": 10, "third": "Te", "third_percent": 7, "fourth": "P", "fourth_percent": 5}, "nominal_atomic_percent": {"Ge": 10.0, "P": 5.0, "Se": 78.0, "Te": 7.0}, "method": "One cell of this glass, which learned potentials quenched from the melt and DFT then relaxed. One cell's values scatter about the glass's. The melts were cooled under a load, which was chosen to bring six trial glasses near their measured densities. So fast a quench leaves more disorder than a real glass has, and the composition may really crystallise or unmix. VASP then calculated the cells in r²SCAN+rVV10 at one k-point, without spin. A learned potential proposes how the ions follow a strain or a field, and directions in which it slides are pinned. That can leave one cell's modulus a fifth too high. The moduli are Voigt's averages, an upper bound. Neighbours are counted within 0.4 Å of the sum of their covalent radii but not across four-membered rings, and their means are over the atoms. The mean bond length averages each kind of bond's median. The formation energy is from the elements' crystals and molecules, with no correction. The electrons' responses are plain r²SCAN's. The spectrum is of independent electrons on a finer mesh, with the empty bands raised by HSE06's shift. Tauc's line is fitted where α is 100,000 to 400,000 per cm. The index is at 1550 nm, from that spectrum alone. The index leaves out the defects' absorption, below the Tauc gap or under 0.25 eV in r²SCAN. A nearly gapless cell's index can be a fifth from the others'.", "check_against_measurements": {"summary": "Against measurements on chalcogenide films and glasses, this method's mean error, and its root-mean-square error in a change, were: density 3% low and 4% (32 cases, and 1 with no value); Young's modulus 14% low and 20% (32 cases); index 7% high and 11% (18 cases); dielectric constant κ 4% high and 24% (8 cases, and 2 with no value); Tauc gap 22% low and 29% (27 cases). Over amorphous materials of all sorts, they were 1% high and 2% for 50 bond lengths, and 1% high and 13% for 53 coordination numbers. Between like materials the Tauc gap did no better than predicting no change. There were too few cases to judge dielectric constant κ. No formation energy or thermal conductivity was compared.", "properties": {"density": {"bar": "met", "least_change_taken_as_resolved": "10%"}, "Young's modulus": {"bar": "missed, with an error in a change of 20%, against a bar of 13% and 44% for predicting no change", "least_change_taken_as_resolved": "22%"}, "refractive index": {"bar": "missed, with an error in a change of 11%, against a bar of 3.5% and 22% for predicting no change", "least_change_taken_as_resolved": "13%"}, "mean bond length": {"bar": "missed, with an error in a change of 2.7% among films, against a bar of 2% and 22% for predicting no change", "least_change_taken_as_resolved": "4%"}, "mean coordination number": {"bar": "missed, with an error in a change of 13% (15% among films), against a bar of 10% and 69% for predicting no change", "least_change_taken_as_resolved": "17%"}}, "failed": {"Tauc gap, between like materials": "an error in a change of 29%, against a bar of 9% and 24% for predicting no change"}}, "atoms_in_the_cell": {"Ge": 10, "P": 4, "Se": 77, "Te": 7}, "density_g_per_cm3": 4.286, "youngs_modulus_gpa": 14.42, "mean_coordination": 2.265, "mean_bond_length_angstrom": 2.389, "formation_energy_ev_per_atom": -0.014, "static_dielectric_constant": 10.301, "refractive_index": 2.701, "tauc_gap_ev": 1.43, "bulk_modulus_gpa": 10.36, "shear_modulus_gpa": 5.686, "electronic_dielectric_constant": 7.104, "hse06_gap_between_levels_at_gamma_ev": 1.468, "failures": [], "structure_from_the_learned_potential": {"cubic_cell_side_angstrom": 14.502, "positions_angstrom": {"Ge": [[8.942, 3.914, 3.874], [9.657, 0.185, 13.041], [11.61, 10.926, 8.287], [8.008, 7.259, 8.261], [9.134, 12.265, 10.327], [10.691, 6.153, 6.197], [13.649, 5.571, 10.978], [4.681, 8.338, 7.428], [14.032, 3.044, 12.704], [13.393, 4.062, 7.547]], "P": [[0.055, 8.35, 12.88], [7.809, 5.979, 11.533], [0.511, 11.836, 5.259], [2.162, 0.428, 4.017]], "Se": [[2.684, 5.239, 6.898], [6.05, 10.863, 3.94], [7.69, 4.89, 8.081], [6.688, 1.285, 9.39], [7.303, 13.005, 7.224], [7.378, 10.231, 2.184], [10.176, 10.479, 6.419], [11.637, 0.17, 11.7], [5.328, 4.997, 4.046], [0.125, 10.114, 4.119], [2.493, 1.215, 8.928], [0.953, 4.899, 12.409], [13.566, 1.96, 8.635], [10.208, 12.602, 5.444], [7.009, 7.746, 10.359], [8.214, 2.031, 12.72], [4.362, 6.109, 8.261], [0.078, 4.15, 5.474], [4.214, 9.86, 9.246], [6.928, 8.646, 6.698], [4.932, 0.185, 12.373], [0.643, 1.035, 12.04], [11.824, 12.717, 3.741], [9.901, 6.567, 12.214], [5.177, 11.035, 13.361], [13.635, 9.678, 7.971], [10.649, 10.439, 10.405], [3.872, 2.112, 11.669], [11.312, 5.005, 1.979], [0.895, 4.738, 2.013], [4.643, 8.885, 3.781], [6.427, 5.317, 12.954], [14.199, 11.877, 11.486], [14.163, 5.989, 8.719], [12.903, 7.82, 11.415], [0.761, 1.006, 7.326], [11.21, 3.28, 3.569], [3.435, 7.069, 11.413], [3.057, 4.29, 1.08], [8.475, 0.455, 4.912], [9.572, 9.582, 13.967], [5.58, 8.774, 13.972], [8.474, 12.667, 12.57], [3.279, 9.095, 5.624], [9.447, 9.273, 2.977], [7.126, 11.663, 9.173], [0.516, 11.51, 7.569], [9.83, 4.046, 0.411], [4.297, 5.948, 2.095], [7.393, 14.285, 2.842], [3.793, 3.8, 5.288], [9.022, 13.051, 1.723], [4.331, 0.862, 3.974], [7.859, 4.071, 1.741], [5.489, 3.076, 10.129], [12.168, 3.75, 11.384], [10.344, 7.665, 8.043], [1.884, 14.175, 1.883], [8.739, 6.106, 4.83], [10.206, 14.102, 9.133], [9.553, 7.216, 14.399], [2.021, 12.583, 11.616], [11.049, 4.031, 7.194], [8.885, 4.569, 10.06], [10.499, 0.144, 0.791], [13.702, 13.647, 4.741], [7.627, 2.58, 5.334], [13.252, 2.28, 0.342], [3.323, 11.585, 0.123], [13.957, 10.535, 13.384], [12.312, 13.206, 8.48], [12.211, 7.065, 4.613], [2.382, 8.737, 10.167], [10.815, 10.248, 1.333], [3.463, 7.87, 13.626], [2.517, 12.908, 5.224], [13.38, 7.551, 0.154]], "Te": [[13.408, 14.484, 13.653], [6.349, 1.018, 14.307], [5.39, 0.182, 7.406], [3.164, 13.254, 9.425], [0.703, 7.257, 1.876], [0.089, 6.711, 5.498], [4.333, 13.427, 1.743]]}}, "structure_relaxed_by_dft": {"cubic_cell_side_angstrom": 14.472, "positions_angstrom": {"Ge": [[9.092, 3.913, 3.762], [9.673, 0.037, 12.873], [11.515, 10.869, 8.114], [7.942, 7.18, 8.141], [9.053, 12.241, 10.115], [10.758, 6.126, 6.13], [13.675, 5.569, 11.091], [4.593, 8.294, 7.679], [14.033, 2.939, 12.713], [13.378, 4.032, 7.625]], "P": [[0.157, 8.4, 13.092], [7.892, 5.966, 11.465], [0.418, 11.885, 5.165], [2.072, 0.528, 3.813]], "Se": [[2.718, 5.135, 7.221], [5.51, 11.104, 4.721], [7.648, 4.807, 8.048], [6.67, 1.273, 9.197], [7.466, 13.067, 6.935], [6.567, 10.904, 2.695], [10.14, 10.285, 6.223], [11.658, 0.006, 11.524], [5.373, 5.109, 4.405], [0.086, 10.094, 4.137], [2.466, 1.156, 8.604], [1.016, 4.784, 12.466], [13.516, 1.986, 8.828], [10.105, 12.294, 5.024], [7.061, 7.718, 10.286], [8.35, 1.982, 12.587], [4.342, 6.09, 8.604], [0.187, 3.986, 5.623], [4.311, 9.876, 9.506], [6.734, 8.519, 6.621], [5.001, 0.177, 12.2], [0.714, 0.991, 11.947], [11.852, 12.364, 3.444], [9.998, 6.669, 12.071], [5.291, 11.095, 13.244], [13.582, 9.686, 7.912], [10.584, 10.444, 10.263], [3.852, 2.063, 11.566], [11.539, 4.852, 1.748], [1.007, 4.768, 2.029], [4.05, 9.244, 4.152], [6.56, 5.273, 12.907], [14.388, 11.829, 11.344], [14.028, 6.032, 8.789], [13.029, 7.84, 11.577], [0.5, 0.905, 7.315], [11.346, 3.235, 3.447], [3.466, 7.096, 11.669], [3.257, 4.466, 1.262], [8.712, 0.512, 4.608], [9.705, 9.48, 14.277], [5.771, 8.887, 14.013], [8.308, 12.619, 12.331], [2.887, 9.009, 6.133], [8.034, 8.994, 3.048], [7.156, 11.612, 8.803], [0.352, 11.618, 7.495], [9.964, 3.871, 0.29], [4.325, 6.108, 2.493], [7.506, 0.198, 2.518], [3.912, 3.791, 5.606], [8.795, 12.978, 1.613], [4.236, 0.977, 3.86], [8.015, 4.151, 1.631], [5.444, 3.029, 9.94], [12.138, 3.784, 11.527], [10.296, 7.629, 7.963], [1.907, 14.208, 1.704], [8.885, 6.126, 4.665], [10.14, 14.117, 9.027], [9.78, 7.056, 14.321], [2.254, 12.617, 11.429], [11.064, 3.98, 7.108], [8.97, 4.588, 9.95], [10.532, 14.271, 0.624], [13.505, 13.598, 4.477], [7.787, 2.541, 5.223], [13.253, 2.015, 0.319], [3.396, 11.691, 14.441], [14.102, 10.639, 13.339], [12.195, 13.162, 8.212], [12.359, 6.95, 4.583], [2.434, 8.807, 10.43], [10.069, 9.64, 2.098], [3.658, 7.929, 13.866], [2.375, 13.013, 5.156], [13.455, 7.973, 0.524]], "Te": [[13.487, 14.255, 13.464], [6.392, 1.074, 14.132], [5.547, 0.252, 7.027], [3.155, 13.205, 9.132], [0.798, 7.295, 2.156], [0.188, 6.554, 5.636], [4.404, 13.516, 1.642]]}}, "run_times": ["melt and quench on a learned NEP in LAMMPS, and an anneal on PET-MAD-S 1.6, 6 runs (97 to 102 atoms): 702 to 961 s each on 4 vCPUs (AMD EPYC, Intel Xeon).", "r²SCAN+rVV10 relaxation in VASP, 6 runs (97 to 102 atoms): 919 to 2,046 s each on 16 vCPUs (AMD EPYC, Intel Xeon).", "r²SCAN response to a field in VASP, 4 runs (97 to 102 atoms): 1,541 to 2,308 s each on 16 vCPUs (AMD EPYC, Intel Xeon).", "r²SCAN+rVV10 force constants in VASP, 4 runs (97 to 102 atoms): 533 to 855 s each on 16 vCPUs (AMD EPYC, Intel Xeon).", "r²SCAN+rVV10 elastic constants in VASP, 6 runs (97 to 102 atoms): 660 to 1,743 s each on 16 vCPUs (AMD EPYC, Intel Xeon).", "HSE06 levels in VASP, 4 runs (97 to 102 atoms): 134 to 213 s each on 16 vCPUs (AMD EPYC, Intel Xeon).", "r²SCAN optical spectrum in VASP, 4 runs (97 to 102 atoms): 470 to 719 s each on 16 vCPUs (AMD EPYC, Intel Xeon)."]}